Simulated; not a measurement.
{"formula": "CsMgPO4·6H2O", "space_group": "P6_3mc", "property": "piezoelectric response", "method": {"name": "r²SCAN+rVV10, from the Berry phases and stresses of strained cells, the Born charges and the vibrations at Γ, at 0 K, with the response to a field in r²SCAN", "program": "dft", "known_error": "In our tests of r²SCAN on three crystals like wurtzite, d₃₃ was 2 to 20% from the measured one, and a soft crystal's coefficients, or those whose electrons' and atoms' parts largely cancel, can be much further off."}, "notes": ["The remaining notes are on the crystal's structure and ground state.", "The gap in r²SCAN+rVV10 is typically 20 to 30% too narrow, by our tests."], "structure": {"cell": {"a": 6.8, "c": 12.026}, "sites": [["Cs", "2b", "1/3", "2/3", -0.0049], ["Mg", "2b", "1/3", "2/3", 0.3807], ["H", "6c", 0.116, 0.884, 0.4264], ["H", "6c", 0.1626, 0.8374, 0.5516], ["H", "12d", 0.0195, 0.393, 0.7439], ["P", "2a", 0, 0, 0.2219], ["O", "2a", 0, 0, 0.3503], ["O", "6c", 0.124, 0.876, 0.6805], ["O", "6c", 0.186, 0.814, 0.4722], ["O", "6c", 0.4801, 0.5199, 0.2838]], "relaxed_in": "r²SCAN+rVV10", "starting_structure": "a measured one from the Crystallography Open Database"}, "values": {"largest_longitudinal_e_C_per_m2": null, "largest_longitudinal_d_pC_per_N": null, "largest_shear_d_pC_per_N": null, "size_of_hydrostatic_d_pC_per_N": null, "largest_longitudinal_g_mV_m_per_N": null, "largest_thickness_coupling_k2_percent": null, "largest_shear_thickness_coupling_k2_percent": null, "largest_clamped_film_e31f_C_per_m2": null, "largest_harvesting_figure_GPa": null, "e_C_per_m2": null, "d_pC_per_N": null}, "ground_state": {"method": "r²SCAN+rVV10", "program": "dft", "energy_above_hull_meV_per_atom": 0, "magnetic_order": "none"}, "notes_on_the_results": {"notes": ["No reliable coefficients were found. The lowest vibration at Γ has a frequency of 18i cm⁻¹, which is within its error of zero, so the calculation can't tell whether the crystal would distort. That vibration's kinetic energy is 97% O."]}, "run_times": {"this_property": ["r²SCAN+rVV10 finite-difference Γ-point phonons with their ground state (50 atoms, 32 k-points): 5.2 min on 16 vCPUs (Intel Xeon).", "r²SCAN DFPT permittivity and Born charges with their ground state (50 atoms, 32 k-points, further k-points of its own for the field's response): 28 s on 16 vCPUs (AMD EPYC).", "Together these used 90 vCPU-minutes."]}}